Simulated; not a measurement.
{"formula": "AgB3O5", "space_group": "Pna2_1", "property": "band gap under pressure", "method": {"name": "r²SCAN, from cells of slightly less and more volume with the shape and atoms relaxed, at 0 K", "program": "dft", "known_error": "In our tests of r²SCAN on nine mostly stiff crystals without moments, the gap's dE/d ln V was on average 1.0 eV from the measured one and its dE/dP 7 meV per GPa, though a soft crystal's error per GPa can be many times that."}, "notes": ["The remaining notes are on the crystal's structure and ground state.", "A crystal with this formula and space group has been made, but this one began from another, predicted structure, and needn't have the same arrangement of atoms.", "r²SCAN puts Cu's and Ag's filled d levels too high, so such a compound's gap is typically 0.8 to 1.5 eV too narrow, and can close."], "values": {"gap_slope_with_pressure_meV_per_GPa": 12.6, "gap_slope_with_log_volume_eV": -1.38, "least_direct_gap_slope_with_log_volume_eV": -1.38, "hydrostatic_bulk_modulus_GPa": 110}, "structure": {"cell": {"a": 9.129, "b": 7.917, "c": 5.105}, "sites": [["Ag", "4a", 0.0533, 0.0542, 0], ["B", "4a", 0.0143, 0.6437, 0.1378], ["B", "4a", 0.1804, 0.4266, 0.9623], ["B", "4a", 0.1773, 0.7199, 0.7818], ["O", "4a", 0.0783, 0.4909, 0.1567], ["O", "4a", 0.0703, 0.764, 0.965], ["O", "4a", 0.1028, 0.3078, 0.7856], ["O", "4a", 0.1997, 0.8376, 0.5914], ["O", "4a", 0.2428, 0.5662, 0.7997]], "relaxed_in": "r²SCAN", "starting_structure": "a guess, made by putting other elements into another crystal's structure, and relaxing or resizing it with learned potentials"}, "ground_state": {"method": "r²SCAN", "program": "dft", "energy_above_hull_meV_per_atom": 0, "band_gap_eV": 3.17, "magnetic_order": "none"}, "notes_on_the_results": {"notes": ["With 2% less and more volume (steps of 0.02 in ln V), and the shape and atoms relaxed, the pressure changes by +2.28 and −2.11 GPa, which is a bulk modulus of 110 GPa. Each 1% of volume changes a by 0.34%, b by 0.17% and c by 0.49%.", "The r²SCAN gap changes by +29 meV when squeezed and by −26 meV when stretched, so dE/d ln V is −1.38 eV and dE/dP is 12.6 meV per GPa.", "The gap stays direct, so the least direct gap has nearly the same slope."]}, "run_times": {"this_property": ["r²SCAN relaxation in a fixed cell, 8 runs (36 atoms, 108 k-points): from 21 s (2 steps) to 63 s (5 steps) on 16 vCPUs, summing to 5.3 min.", "r²SCAN single point with band energies, 3 runs (36 atoms, bands at 46 k-points): from 16 s to 34 s (both of those: 24 k-points) on 16 vCPUs, summing to 67 s.", "Together these used 1.7 vCPU-hours."]}}